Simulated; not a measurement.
{"step": "Si3H8* → SiH3SiH2* + SiH3*", "covered_by": "F*, 25 in the cell, or 16.3 a nm²", "face": "NbSi₂(10-12)", "about": "Part of a network of reactions for the thermal atomic layer deposition of NbSi2 on itself. The slab was cut from the crystal at rev-vdW-DF2's lattice (a = 4.810, c = 6.607 Å), and is 7.6 Å thick, with its lowest 52% of atoms held and Si outermost. In rev-vdW-DF2 it had the lowest surface energy, by only 1 to 3%, of 24 endings of 6 low-index faces that aren't polar, each in its smallest cell, at chemical potentials midway between those of the film's equilibria with its two neighbouring solids. In rev-vdW-DF2's tests of this slab with Cl, CO and an adatom, a finer k-mesh than the energies' moved an energy of adsorption by up to 0.006 eV (0.5%), a wider cell (where the site was the same) by 0.01 eV (1.0%), and more held layers by 0.03 eV (2.5%), where the percentages are of those energies' mean size.", "method": "Plane-wave PAW DFT in our DFT code. rev-vdW-DF2 made the structures and vibrations, from starts that learned potentials proposed, and r²SCAN+rVV10, optB88-vdW and RPBE are single points on those structures. optB88-vdW is close kin to rev-vdW-DF2, so their agreement shows little. RPBE has no dispersion, so it binds large fragments too weakly, to the slab and to each other. A star marks what is adsorbed. Energies are electronic, with no zero-point energy unless they say so. PET-MAD ran with D3 dispersion. The slab is Nb27Si60, with its lowest 45 atoms held, in a cell of 1.53 nm² by 27.5 Å, with a dipole correction. Its k-mesh is 2×2 shifted for structures and 3×3 shifted for energies, which are extrapolated from a Gaussian smearing of 0.2 eV. Each energy had a search for lower electronic states. rev-vdW-DF2's also tested for a magnet, and the other methods have spin only where it found one. In a bond or a structure the slab's atoms are marked (s) and the layer's (l), and z is from the slab's highest atom under the layer alone. Atoms count as bonded within 1.22 times the sum of their covalent radii plus 0.1 Å, and hollows of different stacking aren't told apart. Wavenumbers are with the slab held still, so by the reduced mass the stretch of a bond to one of its atoms is too low, by up to about half where that atom is much the lighter. The layer is held still too, so the stretch of a heavy atom's bond to one of its light atoms can be several times too low. The layer's copies are spectators, and whatever the equation names is added to them. Every structure has that same count, which stay whole on the slab but are arranged anew, and its energy is taken against the layer alone, as its own search arranged it, which needn't be the lowest way. What is added can squeeze the spectators into the rest of a small cell, which can cost more than on a wide face at this coverage. Only a metal atom that is added, bare or in a complex, may bond to spectators, and not if one of its ligands is their like. Any other bond to one counts as another species, and so as another step. Whether such a layer would form, or last at a process's temperature, isn't tested here. Each reactant and product is at its lowest found, in a cell of its own with the whole layer. But Si3H8* was sought by landing the free molecule, so a lower form may lie behind a barrier. A path may pass through such a form, and the values still count from the given one.", "the_layer_alone_in_rev-vdW-DF2": {"copies_by_their_bonds": {"F to 1 Si": 13, "F to 1 Nb and 1 Si": 10, "F to 2 Nb and 1 Si": 2}, "copies_under_a_slab_atom": 3, "it_rebuilds_the_face": "It moves atoms of the slab by up to about 1.6 Å."}, "search": "The learned potential PET-MAD began 36 scans and 80 guesses with the bonds half made, tried tops in 64 further arrangements of the spectators, and refined the lowest.", "known_errors": ["Against 15 barriers of small molecules on Ru, Rh, Ir and NiAl, derived from measurements (three are those of functionals that match molecular beams, one of them RPBE), the mean absolute error was 0.41 eV (46% of the mean size) in rev-vdW-DF2, 0.50 (55%) in r²SCAN+rVV10, 0.35 (39%) in optB88-vdW and 0.16 (18%) in RPBE. On average rev-vdW-DF2 put the 7 from the gas 0.56 eV (77%) too low, the 5 splittings on the surface 0.29 eV (31%) too low and the 3 recombinations 0.28 eV (22%) too high. In rev-vdW-DF2, 29 differences between them of over 0.2 eV (0.87 on average) were 58% off, and 86% had the right sign. So rev-vdW-DF2 missed our pass mark (0.2 eV and 25%, with differences under 50% off and 85% right in sign). RPBE met it. Trends between faces are barely tested. No measured case had a halogen, a precursor or a large ligand, or was on Mo or a silicide.", "That check is of clean faces. Among spectators only two values were checked, water's binding among O on Ru and CO's barrier to burning among O on Rh (with 0.44 of a layer, against the measured 0.5), and the mean absolute error was 0.18 eV (20% of the mean size) in rev-vdW-DF2, 0.33 (37%) in r²SCAN+rVV10, 0.18 (21%) in optB88-vdW and 0.27 (30%) in RPBE. These are too few for a pass.", "A lower arrangement may exist. A fragment that is no step's reactant has seldom had such a start.", "Of 161 random states and tops on covered faces, a search twice as long from another seed found one lower by over 0.1 eV for 29 (18%), by 1.12 eV at most, and only a higher one for 25. It found one for 1 of the 2 that had none.", "In 14 random cases with no spin in the narrower cells, VASP's r²SCAN+rVV10 gave the saddles' heights over their two ends within 0.008 eV of this program's on average (1.0% of their mean size), and 0.04 eV at worst."], "outcome": "Its barrier is unknown, which doesn't show that the step is slow. At the top that was found, a spectator had reacted or been pushed off, or an atom of the slab had left its site. That may mean that the layer leaves it no room or reacts with it, or only that the search failed.", "reaction_energy_eV": {"covered": {"r²SCAN+rVV10": 0.82, "optB88-vdW": 1.21, "RPBE": 1.81, "signs": "agree"}, "clean": {"rev-vdW-DF2": -0.98, "r²SCAN+rVV10": -1.1, "optB88-vdW": -0.96, "RPBE": -0.93}}, "notes": ["Si3H8* is bound differently on the clean face (Si to 2 Nb and 1 Si (×2); H to 1 Nb (×4); Si to 1 Si), so the two faces' values are of unlike states."], "doubts": ["Some of these results are doubtful; see the notes after them."], "notes_on_the_results": {"doubts": ["Si3H8*, with the layer, moves an atom of the slab by about 2.03 Å, so it doesn't simply lie on the face as that was cut.", "On PET-MAD 39 of 112 starts of Si3H8* broke up, so it may split where it reaches the slab, as most of those starts put it in a ready hole in the layer. Its state is only the lowest that stayed whole.", "In rev-vdW-DF2 2 of 5 starts of Si3H8* on the clean face didn't stay as they were. The lowest of those became SiH3SiH2* + SiH2* + H*, 0.49 eV below the given state, which may be short-lived.", "On PET-MAD 33 of 112 starts of Si3H8* on the clean face broke up, so it may split as it lands. Its state is only the lowest that stayed whole.", "SiH3SiH2*, with the layer, moves an atom of the slab by about 1.86 Å, so it doesn't simply lie on the face as that was cut.", "In rev-vdW-DF2 1 of 5 starts of SiH3SiH2* didn't stay as they were. The lowest of those became SiH3SiH* + H*, 0.12 eV below the given state, which may be short-lived.", "In rev-vdW-DF2 1 of 6 starts of SiH3SiH2* on the clean face didn't stay as they were. The lowest of those became SiH2SiH2* + H*, 0.20 eV above the given state, which may be short-lived.", "SiH3*, with the layer, moves an atom of the slab by about 1.47 Å, so it doesn't simply lie on the face as that was cut."]}, "run_times": ["a search for a fragment's layers with the learned potential PET-MAD (123 atoms): 4,929 s on 16 vCPUs (AMD EPYC).", "anneals by molecular dynamics, and relaxations with a learned potential, and not DFT (112 atoms): 161 s on one shared H100.", "relaxations with a learned potential, and not DFT (112 atoms): 2 s on one shared H100.", "rev-vdW-DF2 relaxation of a slab in our DFT code, 4 runs (112 atoms): 68 to 85 s each on 16 vCPUs (AMD EPYC).", "rev-vdW-DF2 single point on a slab in our DFT code, with a search for lower electronic states, 4 runs (112 to 123 atoms): 45 to 310 s each on 16 vCPUs (AMD EPYC, Intel Xeon).", "a search for a fragment's poses with the learned potential PET-MAD (98 atoms): 1,390 s on 16 vCPUs (AMD EPYC).", "a search for a step's saddles with the learned potential PET-MAD, 2 runs (98 to 123 atoms): 1,120 to 2,816 s each on 16 vCPUs (AMD EPYC).", "a search for a fragment's poses among spectators with the learned potential PET-MAD (123 atoms): 1,335 s on 16 vCPUs (Intel Xeon).", "rev-vdW-DF2 search for a saddle and its ends in our DFT code, with the learned potential PET-MAD choosing the steps (123 atoms): 4,606 s on 16 vCPUs (Intel Xeon).", "r²SCAN+rVV10 single point on a slab in our DFT code, with a search for lower electronic states, 2 runs (112 to 123 atoms): 152 to 423 s each on 16 vCPUs (AMD EPYC, Intel Xeon).", "optB88-vdW single point on a slab in our DFT code, with a search for lower electronic states, 2 runs (112 to 123 atoms): 56 to 63 s each on 16 vCPUs (AMD EPYC).", "RPBE single point on a slab in our DFT code, with a search for lower electronic states, 2 runs (112 to 123 atoms): 42 to 47 s each on 16 vCPUs (AMD EPYC).", "rev-vdW-DF2 force constants of an adsorbate by finite differences in our DFT code, 2 runs (123 atoms): 459 to 485 s each on 16 vCPUs (AMD EPYC)."]}